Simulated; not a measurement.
{"formula": "BeGa2S4", "space_group": "I-4", "property": "relaxed structure and formation energy", "method": {"name": "r²SCAN", "program": "dft", "known_error": "On compounds other than oxides and halides in our tests, it missed measured formation enthalpies by 0.06 eV per atom and volumes by 1.6% on average. Its competing phases and elements may have used any of our builds. Put on one zero, their energies agreed within 0.13 meV per atom in nine of ten, but about one magnetic run in fifty ended in another state."}, "notes": ["A learned potential took the relaxation's first steps, and DFT finished it. No distortion of lower symmetry was looked for, except any that an order of spins or orbitals brings, so the crystal may be unstable against one.", "The hull is built from a list of measured and predicted phases of these elements, in the same method. Most of those were relaxed by a learned potential and then loosely by DFT, which in a few left the potential's cell as it was.", "A label such as Ga1 counts that element's sites, in the structure's order.", "The formation energy is relative to hcp Be, α-Ga and orthorhombic S₈.", "The gap in r²SCAN is typically 20 to 30% too narrow, by our tests."], "structure": {"cell": {"a": 5.099, "c": 10.336}, "sites": [["Be", "2a", 0, 0, 0], ["Ga", "2b", 0, 0, 0.5], ["Ga", "2c", 0, 0.5, 0.25], ["S", "8g", 0.2279, 0.2452, 0.8764]], "relaxed_in": "r²SCAN", "before_relaxation": {"source": "a guess, made by putting other elements into another crystal's structure, and relaxing or resizing it with learned potentials", "space_group": "I-4", "cell": {"a": 5.111, "c": 10.26}, "sites": [["Be", "2a", 0, 0, 0], ["Ga", "2b", 0, 0, 0.5], ["Ga", "2c", 0, 0.5, 0.25], ["S", "8g", 0.2269, 0.2454, 0.8762]]}}, "values": {"formation_energy_eV_per_atom": -0.94, "energy_above_hull_meV_per_atom": 6, "cohesive_energy_eV_per_atom": 3.98, "band_gap_eV": 3.26, "gap_is_direct": true, "least_direct_gap_eV": 3.26, "density_g_per_cm3": 3.42, "volume_Å3_per_atom": 19.19, "magnetic_order": "none", "dimensions_of_bonding": 3, "is_polar": false, "nearest_neighbours_Å": {"Be–S": 2.13, "Ga–S": 2.28}, "neighbours": {"Be": "4 S at 2.13 Å [BeS₄ tetrahedron]", "Ga1": "4 S at 2.29 Å [GaS₄ tetrahedron]", "Ga2": "4 S at 2.28 Å [GaS₄ tetrahedron]", "S": "1 Be at 2.13 Å and 2 Ga at 2.28 and 2.29 Å"}, "shortest_distances_of_other_pairs_Å": {"Be–Ga": 3.61, "Ga–Ga": 3.63}, "lowest_mixture_of_other_formulas": [{"formula": "Ga2S3", "space_group": "Cc", "share_of_atoms": 0.714, "formation_energy_eV_per_atom": -0.813, "structure_is_from": "the Materials Project"}, {"formula": "BeS", "space_group": "F-43m", "share_of_atoms": 0.286, "formation_energy_eV_per_atom": -1.222, "structure_is_from": "the Materials Project"}], "energy_above_that_mixture_meV_per_atom": -10}, "notes_on_the_results": {"notes": ["Through its 4 S, Be shares corners with 8 Ga. Through its 4 S, each Ga shares corners with 4 Be and 4 Ga (Ga–S–Ga 105°).", "The crystal lies 6 meV per atom above another structure of this formula, one from OQMD in space group I-42m. That structure has a formation energy of −0.946 eV per atom and 19.3 Å³ per atom, and is listed with 7 atoms in its primitive cell. On its own mesh of k-points, that structure's gap is 2.8 eV in r²SCAN.", "The relaxed crystal is itself among the listed phases, one built by analogy with a form of ZnGa₂S₄.", "No moments survive from a start with parallel spins.", "The band gap is direct, at Γ."]}, "run_times": {"relaxation_and_ground_state": ["The learned potential PET-MAD, first guess at the structure, which DFT may not use (7 atoms): 11 s on 4 vCPUs (Intel Xeon).", "r²SCAN single point, 2 runs (7 atoms): 6 s (300 k-points) and 17 s (75 k-points, spin-polarised) on 4 vCPUs (Intel Xeon).", "r²SCAN relaxation (7 atoms, 75 k-points, 4 steps): 9 s on 4 vCPUs (Intel Xeon).", "r²SCAN single point with band energies, 2 runs (7 atoms, 75 k-points): 6 s (bands at 13 k-points) and 15 s (bands at 80 k-points) on 4 vCPUs (Intel Xeon).", "Together these used 4.3 vCPU-minutes."]}}